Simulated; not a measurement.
{"formula": "C6H10O3", "space_group": "P-1", "property": "effective masses", "method": {"name": "r²SCAN+rVV10 without spin–orbit coupling or phonons, as the bare bands' conductivity masses, averaged over each edge's carriers at 300 K", "program": "The DFT code and BoltzTraP2 26.3.1"}, "notes": ["A carrier's mass is the harmonic mean over directions.", "The distance to the next band is the least at one k-point, among the states within 0.1 eV of the edge.", "Coordinates of k are in the reciprocal axes of the conventional cell.", "The remaining notes are on the crystal's structure and ground state.", "In a crystal of molecules, the gap in r²SCAN+rVV10 was typically 35 to 45% narrower than by G₀W₀ in our tests."], "values": {"electron_mass_mₑ": 5.6, "electron_masses_by_direction_mₑ": {"at 15° from the normal to the ab plane": 3.5, "at 22° from a": 5.9, "at 16° from [110]": 14}, "electron_density_of_states_mass_mₑ": 7.2, "effective_density_of_conduction_states_at_300_K_per_cm3": 4.8e+20, "conduction_bottom_at": "near k = (0.37, 0.29, −0.45)", "distance_to_the_next_conduction_band_eV": 0.07, "hole_mass_mₑ": 3.1, "hole_masses_by_direction_mₑ": {"at 8° from a": 1.6, "at 8° from the normal to the ac plane": 3.9, "at 5° from c": 12}, "hole_density_of_states_mass_mₑ": 3.6, "effective_density_of_valence_states_at_300_K_per_cm3": 1.7e+20, "valence_top_at": "zone-boundary point k = (0, 0, 0.5)", "distance_to_the_next_valence_band_eV": 0.64}, "structure": {"cell": {"a": 6.646, "b": 6.908, "c": 7.738, "alpha": 111.48, "beta": 95.07, "gamma": 107.91}, "sites": [["C", "2i", 0.1302, 0.1919, 0.3751], ["C", "2i", 0.1372, 0.318, 0.0959], ["C", "2i", 0.1903, 0.3164, 0.5931], ["C", "2i", 0.1819, 0.3709, 0.3021], ["C", "2i", 0.268, 0.5773, 0.4489], ["C", "2i", 0.2779, 0.5583, 0.6297], ["H", "2i", -0.0291, 0.1988, 0.0274], ["H", "2i", 0.0422, 0.9146, 0.6787], ["H", "2i", 0.0486, 0.2829, 0.6551], ["H", "2i", 0.1587, 0.4666, 0.0691], ["H", "2i", 0.2221, 0.083, 0.3242], ["H", "2i", 0.2454, 0.2392, 0.0255], ["H", "2i", 0.3102, 0.2743, 0.6631], ["H", "2i", 0.3693, 0.7871, 0.3306], ["H", "2i", 0.4094, 0.7727, 0.0267], ["H", "2i", 0.4605, 0.0016, 0.7972], ["O", "2i", 0.3341, 0.7825, 0.4525], ["O", "2i", 0.3475, 0.7208, 0.7869], ["O", "2i", 0.469, 0.8372, 0.1642]], "relaxed_in": "r²SCAN+rVV10", "starting_structure": "a measured one from the Crystallography Open Database"}, "ground_state": {"method": "r²SCAN+rVV10", "program": "dft", "energy_above_hull_meV_per_atom": 134, "magnetic_order": "none"}, "notes_on_the_results": {"notes": ["The remaining notes are on the crystal's structure and ground state.", "Its volume ends 7% smaller than in the measured structure from which it began. The calculation leaves out thermal and zero-point expansion."], "on_the_method": {"known_error": "We have no test on crystals of molecules or on bands as narrow as its electrons' and holes', whose masses depend strongly on the functional, and whose real carriers often hop as small polarons."}}, "run_times": {"this_property": ["r²SCAN+rVV10 single point with band energies, 5 runs (38 atoms, 36 k-points): from 5 s (bands at 1 k-point) to 15 s (bands at 320 k-points) on 16 vCPUs (AMD EPYC), summing to 57 s.", "BoltzTraP2, band interpolation and Boltzmann transport (38 atoms, 4 bands, 356 irreducible k-points): 3 s on 4 vCPUs (AMD EPYC).", "Together these used 15 vCPU-minutes."]}}